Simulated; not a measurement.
{"material": "Cmcm ZrSi₂(010) on Pm-3m FeNi₃(100)", "family": "joints between two conductors", "design": {"substrate": "FeNi3", "film": "ZrSi2", "fit": 1}, "method": "One abrupt interface between two stoichiometric slabs in vacuum, at 0 K, with the film strained to the substrate. Indices are on the axes of each space group's standard setting. Each crystal was relaxed beforehand in r²SCAN+rVV10 in VASP. The learned potential PET-MAD ranked its faces and endings, and with D3 chose the arrangement, and but for magnetic metals and some other magnets set the film's thinning and inner displacements and each slab's far face, which DFT holds as they are. r²SCAN+rVV10 in our DFT code (PAW, 480 eV, dipole correction) relaxed up to 6 Å on each side of the interface, and the same atoms of each slab alone, for up to three pairs of endings. The values are those of the pair with the highest work of separation less the cost of its two cuts, which is the potential's less what the bare slabs gain in DFT.", "check_against_measurements": {"summary": "The works were compared with published values for 30 pairs. The 6 pairs of solid elements, whose values rest on estimated surface energies, were 0.27 J/m² off (root mean square), but the 24 of a metal on a carbide, nitride or boride, mostly measured as liquid drops and then raised by 28% (the median by which the solid metals' calculated surface energies exceed their liquids' measured surface tensions), were 1.3 J/m² too high on average, and their differences hardly beat predicting none (1.15 against 1.26 J/m²). The work functions of 41 faces, nearly all of elements, were 0.31 eV off, and 0.11 eV too low on average. Works between other compounds, and the distance, are unchecked. About a fifth of the library was added after this comparison: most of its magnets, ordered alloys and semimetals, every crystal of over 24 atoms, and those with Pr, Nd or a noble gas.", "properties": {"work of separation": {"bar": "missed, with an error in a change of 1.18 J/m², against a bar of 0.45 and 1.44 for predicting no change", "least_change_taken_as_resolved": "1.45 J/m²"}, "contact potential": {"bar": "missed, with an error in a change of 0.41 eV, against a bar of 0.30 and 0.82 for predicting no change", "least_change_taken_as_resolved": "0.45 eV"}}}, "warnings": ["Nothing tests how far the two crystals would react in time, or whether this interface could be grown. Other faces, endings or oxygen contents can give very different values."], "substrate": {"formula": "FeNi3", "space_group": "Pm-3m", "lattice_lengths_A": [3.505, 3.505, 3.505], "face": "(100)", "cells_in_the_ending": 1, "outer_planes_before_relaxing": "Ni₂, FeNi at 1.8 Å", "on_the_relaxed_bare_face": "each element's outermost atom lies at a depth of 0.0 Å for Ni and 1.7 Å for Fe", "bare_work_function_eV": 4.8}, "film": {"formula": "ZrSi2", "space_group": "Cmcm", "lattice_lengths_A": [3.682, 14.811, 3.664], "face": "(010)", "cells_in_the_ending": 1, "outer_planes_before_relaxing": "Si, Zr at 0.8 Å, Si₂ at 2.9 Å", "on_the_relaxed_bare_face": "each element's outermost atom lies at a depth of 0.0 Å for Si and 0.8 Å for Zr", "note": "The lattice lengths are the unstrained crystal's, and the bare levels the strained film's.", "bare_work_function_eV": 4.47}, "fit": "1 cell of ZrSi₂(010) on 1 of FeNi₃(100), with [100] along [010], in 12.3 Å² and 28 atoms; the film is strained by −4.3% and −4.8% in the plane and +4.4% along its normal", "values": {"work_of_separation_J_per_m2": 5.87, "shortest_distance_across_A": 2.26, "contact_potential_eV": -0.33}, "standard_errors": {"work_of_separation_J_per_m2": 0.46, "contact_potential_eV": 0.41, "shortest_distance_across_A": 0.09}, "definitions": {"work_of_separation_J_per_m2": "The energy to part the interface into two relaxed slabs, with the film still strained.", "shortest_distance_across_A": "The shortest distance between an atom of the substrate and one of the film.", "contact_potential_eV": "The film's work function less the substrate's, on the bare faces that join.", "standard_errors": "Rough allowances for tied endings, a field in a slab, charge in r²SCAN's bands or a semimetal's gap on the k-mesh. They aren't statistical, and leave out the method's own error."}, "search": ["the learned potential PET-MAD, with D3's dispersion, relaxed 48 placings of 6 pairs of endings, and has a work of separation of 6.20 J/m² for this one", "FeNi₃ ends, before relaxing and in one cell of its face, in Ni₂, FeNi at 1.8 Å", "ZrSi₂ ends, before relaxing and in one cell of its face, in Si, Zr at 0.8 Å, Si₂ at 2.9 Å", "the potential has no spin, and was given Cr in place of Fe", "in the search, ferromagnetic FeNi₃ kept its bulk's structure throughout"], "other_endings": ["in the same DFT with FeNi₃ ending in FeNi, Ni₂ at 1.8 Å, which ranks 0.74 J/m² behind: contact potential −0.38 eV and work of separation 5.15 J/m², with a bare work function of 4.85 eV for FeNi₃ and Si–Ni nearest across (its joined cell's furthest atom, of Si, moved 0.12 Å)", "in the same DFT with FeNi₃ ending in FeNi, Ni₂ at 1.8 Å and ZrSi₂ ending in Si₂, Zr at 2.1 Å, Si at 2.9 Å, which ranks 1.07 J/m² behind: contact potential +0.50 eV and work of separation 4.95 J/m², with a bare work function of 4.85 eV for FeNi₃, a bare work function of 5.35 eV for ZrSi₂ and Si–Fe nearest across (its joined cell's furthest atom, of Ni, moved 0.03 Å)", "another pair of endings ties with the first, in this ranking or in the potential's alone, so its values could have come first"], "bonding": "shortest distance across 2.26 Å (Si–Ni, the film's atom first); contacts within 1.17 times their covalent radii and 0.7 Å of both atoms' shortest: Si–Ni 32.6 per nm² at 2.26 Å", "structure": {"cell_A": [[3.505, 0.0, 0.0], [0.0, 3.505, 0.0], [0.0, 0.0, 40.96]], "symbols": "Fe Ni Ni Ni Fe Ni Ni Ni Fe Ni Ni Ni Fe Ni Ni Ni Si Zr Si Si Zr Si Si Zr Si Si Zr Si", "substrate_atoms": 16, "positions_from_the_learned_potential_A": [[0.0, 0.0, 6.68], [1.75, 1.75, 6.68], [0.0, 1.75, 8.43], [1.75, 0.0, 8.43], [0.0, 0.0, 10.18], [1.75, 1.75, 10.18], [0.0, 1.75, 11.93], [1.75, 0.0, 11.93], [0.0, 0.0, 13.69], [1.75, 1.75, 13.69], [0.0, 1.75, 15.44], [1.75, 0.0, 15.44], [0.0, 0.0, 17.19], [1.75, 1.75, 17.19], [0.0, 1.75, 18.94], [1.75, 0.0, 18.94], [1.76, 3.5, 34.28], [0.0, 1.75, 33.53], [1.76, 1.75, 31.37], [0.0, 0.0, 31.38], [1.76, 0.0, 29.19], [0.0, 1.75, 28.28], [0.0, 3.5, 26.75], [1.76, 1.75, 25.83], [0.0, 1.75, 23.64], [1.76, 3.5, 23.64], [0.0, 0.0, 21.49], [1.75, 1.75, 20.38]], "relaxed_positions_A": [[0.0, 0.0, 6.68], [1.75, 1.75, 6.68], [0.0, 1.75, 8.43], [1.75, 0.0, 8.43], [0.0, 0.0, 10.18], [1.75, 1.75, 10.18], [0.0, 1.75, 11.93], [1.75, 0.0, 11.93], [0.0, 0.0, 13.69], [1.75, 1.75, 13.69], [-0.0, 1.75, 15.43], [1.75, 0.0, 15.43], [0.0, 0.0, 17.2], [1.75, 1.75, 17.16], [0.0, 1.75, 18.95], [1.75, 0.0, 18.95], [1.75, 3.51, 34.32], [0.0, 1.75, 33.57], [1.75, 1.75, 31.41], [0.0, 0.0, 31.42], [1.75, 0.0, 29.23], [0.0, 1.75, 28.32], [0.0, 3.51, 26.79], [1.75, 1.75, 25.87], [0.0, 1.75, 23.68], [1.75, 3.5, 23.67], [0.0, 0.0, 21.5], [1.75, 1.75, 20.37]], "largest_force_eV_per_A": 0.037}, "run_times": ["structure search with the learned potential PET-MAD and D3 (28 atoms): 102 s on 16 vCPUs (AMD EPYC).", "r²SCAN+rVV10 relaxation of a slab in our DFT code, 7 runs (12 to 28 atoms): 21 to 432 s each on 16 vCPUs (AMD EPYC, Intel Xeon).", "r²SCAN+rVV10 single point of a slab in our DFT code, 7 runs (12 to 28 atoms): 10 to 240 s each on 16 vCPUs (AMD EPYC, Intel Xeon)."]}